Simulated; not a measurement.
{"property": "formation energy and charge levels of a defect in a 2D semiconductor or insulator", "host": "monolayer GaSe (GaSe type)", "formula": "GaSe", "defect": "Cu on a site of Ga", "symbol": "Cu_Ga", "series": ["Atoms on a site of Ga, in monolayer GaSe, with what is put in changing", "Monolayers with Cu on the site of a cation, with the host changing"], "method": "Plane-wave PAW DFT in our DFT code, on a free-standing monolayer that repeats only in its plane, with no symmetry and no vibrations. r²SCAN+rVV10 made 71 rough relaxations in a cell of 48 sites at one k-point, from different sites, remade bonds, random moves and net spins, and from the lowest neutral shapes among 120 relaxations in a learned potential. The search had no starts from the learned potential PET-MAD. In 3,051 other cases its starts gave a neutral form over 0.1 eV (4% of a typical gap) below the other first starts' in 1.0%, and such a form of another defect in 2.4%. That test covered only neutral states. r²SCAN+rVV10 relaxed the lowest few at each charge in the main cell of 144 sites at Γ, and HSE06, which has no dispersion here, relaxed the lowest few of those, and each charge's shape at the next. r²SCAN+rVV10 also tried HSE06's lowest. rev-vdW-DF2 relaxed only r²SCAN+rVV10's lowest, or failing that HSE06's. Each of these three functionals has its own lattice, which is held. Forces were brought under 0.025 eV/Å. The charges from −2 to +2 were tried. The screened hybrid is a single point on HSE06's structure. It is r²SCAN with a share of exact exchange that follows the sheet's calculated screening, from 13% at short range to 100% at long range. Spin–orbit coupling is only in the values that name it, which are single points with any moment along the normal. Each listed charge's lowest state in the main cell was tested by our DFT code's search for lower electronic states. A charged cell is corrected to a lone defect by our own form of the dielectric-slab correction (after Komsa and others, Phys. Rev. X 4, 031044), with r²SCAN+rVV10's static polarisabilities and the far atoms' potentials.", "lab_check_and_known_error": "This kind missed its lab check for levels, sites and ionisation energies, and passed it for the type of doping. The levels were measured by tunnelling in Mo and W dichalcogenides on substrates, while these sheets are free, and are themselves uncertain by 0.1 to 0.35 eV. With spin–orbit shifts added, HSE06's one-electron levels missed 21 measured depths by 0.30 eV on average (14% of the gap, against a mark of 10%), mostly by being shallower, and ordered 87% of clearly different pairs rightly. Its charge transition levels missed 12 by 0.29 eV (15%), the screened hybrid's by 0.27 (14%), and both ordered only 55% rightly. HSE06 had the measured type of doping in 24 of 26 cases, and the site, shape or spin in 10 of 14, some of them measured on thicker crystals, and two hosts' ionisation energies missed by 3% on average. Before doubtful measurements were set aside those were 25 of 29, 10 of 15 and, for three hosts, 6%. No formation energy was checked against a measurement. In r²SCAN+rVV10, and mostly in Mo and W dichalcogenides, a cell about twice as large moved formation energies and levels by 0.02 eV on average (under 1% of the mean energy or gap), though a shallow carrier's can move by 0.2. In that functional VASP repeated 49 formation energies to 0.02 eV on average (0.7% of their mean size), and 99 levels to under 0.01 eV (0.3% of the gap). In 59 cases from across this kind, a search with three times the starts found an HSE06 state that was over 0.1 eV lower (4% of a typical gap) at 10 of 195 charges, by up to 0.85 eV, though at none in a Mo or W dichalcogenide.", "definitions": "A defect counts as named while its guests stay near their sites and no other atom leaves its own by most of a bond. Other defects of the same atoms, such as swaps, weren't searched in full. Charge transition levels are thermodynamic, between the lowest shapes and spins found at each charge, and include the weakly screened energy of charging a sheet in vacuum. Of the band gaps, only the screened hybrid's and G₀W₀'s have that energy too, so a level just beyond another method's edge (a negative depth) can be inside a free sheet's gap. The screened hybrid's depths can be a few tenths of an eV too large, as its gap is mostly wider than G₀W₀'s and lacks spin–orbit coupling. A substrate or a dielectric would narrow the gap, and make donors and acceptors shallower. A carrier spreads over the cell if its mean weight on the outer half of the atoms is over 60% of that on all. A charge that is only such a carrier isn't counted, and a method that doesn't hold a charge has no value for its levels. A defect that is positive at mid-gap acts as a donor, and one that is negative as an acceptor, while a neutral one may still be a deep trap. There two charges are given where a level lies within 0.1 eV, and a neutral defect's spread carrier counts as given up. The screening length is 2π times the in-plane polarisability. One-electron levels are Kohn–Sham eigenvalues above that method's valence band, aligned by the far atoms with no charge correction. They're among the ten bands on either side of the last filled one, less those that spread over the cell. Without spin or spin–orbit coupling each holds two electrons. HSE06's solid reservoirs have r²SCAN+rVV10's cells, which are scaled to its own minimum unless they hold layers, chains or molecules. In a limit that is rich in one of the host's elements, the monolayer sets the other's, and no further compound is considered. A method in which the monolayer is unstable against its elements has no such limits. Heights count from the bent sheet, and nearest atoms are in Å from the defect's middle, with z along the normal. Moments are Hirshfeld's. A small v is a vacancy.", "notes": ["Cu_Ga(+2) is counted, in r²SCAN+rVV10 and the runs that start from it, with another shape. There: One Cu lies 0.21 Å outwards from a site of Ga, with 3 Se at 2.32 Å and 1 Ga at 2.41 Å.", "Cu_Ga(+1) is counted, in r²SCAN+rVV10 and the runs that start from it, with another shape. There: One Cu lies 0.21 Å outwards from a site of Ga, with 3 Se at 2.33 Å and 1 Ga at 2.42 Å.", "Cu_Ga(0) is counted, in r²SCAN+rVV10 and the runs that start from it, with another shape. There: One Cu lies 0.20 Å outwards from a site of Ga, with 3 Se at 2.33 Å and 1 Ga at 2.42 Å."], "host_values": {"lattice_constants_Å": {"HSE06": [3.776], "r²SCAN+rVV10": [3.751], "rev-vdW-DF2": [3.793]}, "bonds_in_HSE06_Å": {"Ga–Ga": [2.46], "Ga–Se": [2.47]}, "band_gap_eV": {"HSE06": 2.85, "screened hybrid": 3.74, "r²SCAN+rVV10": 2.59, "rev-vdW-DF2": 1.86, "r²SCAN+rVV10 with spin–orbit coupling": 2.57, "G₀W₀ from r²SCAN, on HSE06's structure": 3.68}, "valence_band_from_the_vacuum_eV": {"HSE06": -6.31, "screened hybrid": -6.79, "r²SCAN+rVV10": -6.08, "rev-vdW-DF2": -6.02, "r²SCAN+rVV10 with spin–orbit coupling": -6.06}, "static_screening_length_in_r²SCAN+rVV10_Å": 37.5, "carriers_trapped_by_the_perfect_sheet": {"about": "In the same cells and methods, the sheet with no defect was searched for a pair of holes or of electrons that traps itself, from joined atoms and broken bonds, and in HSE06 for a single carrier, from a few distortions. A positive depth means that they are lower trapped than in the band, and a negative one that the state is metastable. No barrier to trapping was calculated, and none of this was checked against a measurement.", "states": [{"carriers": "two electrons", "structure_in_HSE06": "One Ga lies 0.44 Å inwards and 0.91 Å sideways from a site of Ga, with 2 Ga at 2.42 and 2.65 Å and 2 Se at 2.49 Å. From it, that site's other neighbours are 1 Se at 3.48 Å. One Ga lies 0.45 Å inwards and 0.92 Å sideways from a site of Ga, with 2 Ga at 2.42 and 2.65 Å and 2 Se at 2.48 and 2.50 Å. From it, that site's other neighbours are 1 Se at 3.50 Å. Those two sites are 4.51 Å apart.", "transition": "(0/-2)", "below_the_conduction_band_eV": {"HSE06": -0.55, "screened hybrid": -0.11, "r²SCAN+rVV10": -0.57}}, {"carriers": "a hole", "structure_in_HSE06": "No bond is made or broken. The largest moment is 0.08 μB, on Se.", "transition": "(+1/0)", "above_the_valence_band_eV": {"HSE06": -0.27, "screened hybrid": 0.17}}, {"carriers": "two holes", "structure_in_HSE06": "Of the host's atoms, these have drawn apart: Ga–Ga from 2.46 to 4.26 Å.", "transition": "(+2/0)", "above_the_valence_band_eV": {"HSE06": -0.57, "screened hybrid": -0.21, "r²SCAN+rVV10": -0.91}}]}, "formation_energy_eV_per_formula_unit": {"HSE06": -1.42, "r²SCAN+rVV10": -1.26, "rev-vdW-DF2": -1.06}}, "formation_energy_when_neutral_eV": {"caution": "Some of these results are doubtful; see the notes after them.", "from fcc Cu and solid Ga (Cmce)": {"HSE06": 1.77, "r²SCAN+rVV10": 1.85, "rev-vdW-DF2": 1.66}, "on the two limits": "They are lower bounds, since a guest's own compounds with the host's elements may form first, which can raise them by several eV.", "Ga-rich, with Cu from fcc Cu": {"HSE06": 1.77, "r²SCAN+rVV10": 1.85, "rev-vdW-DF2": 1.66}, "Se-rich, with Cu from fcc Cu": {"HSE06": 0.35, "r²SCAN+rVV10": 0.6, "rev-vdW-DF2": 0.6}, "notes_on_the_results": {"caution": ["At the charge 0, r²SCAN+rVV10 has another shape or spin than HSE06, and rev-vdW-DF2 starts from that."]}}, "charge_with_the_Fermi_level_at_mid_gap": {"HSE06": "0 or -1", "screened hybrid": "-1", "r²SCAN+rVV10": "0 or -1", "rev-vdW-DF2": "0"}, "charges_stable_within_the_gap": {"HSE06": [0, -1, -2], "screened hybrid": [1, 0, -1, -2]}, "charge_transition_levels": [{"transition": "(+2/+1)", "caution": "Some of these results are doubtful; see the notes after them.", "from_the_vacuum_eV": {"HSE06": -6.89, "screened hybrid": -7.03, "r²SCAN+rVV10": -7.04, "rev-vdW-DF2": -6.97, "r²SCAN+rVV10 with spin–orbit coupling": -7.02}, "above_the_valence_band_eV": {"HSE06": -0.58, "screened hybrid": -0.24, "r²SCAN+rVV10": -0.96, "rev-vdW-DF2": -0.96, "r²SCAN+rVV10 with spin–orbit coupling": -0.96}, "below_the_conduction_band_eV": {"HSE06": 3.43, "screened hybrid": 3.97, "r²SCAN+rVV10": 3.55, "rev-vdW-DF2": 2.82, "r²SCAN+rVV10 with spin–orbit coupling": 3.53}, "notes_on_the_results": {"caution": ["In HSE06 and the screened hybrid the perfect sheet's own level for trapped holes is deeper than this one or within 0.2 eV of it, so in this step the defect holds them little better, if at all. At the charge +2, r²SCAN+rVV10 has another shape or spin than HSE06, and rev-vdW-DF2 starts from that. At the charge +1, r²SCAN+rVV10 has another shape or spin than HSE06, and rev-vdW-DF2 starts from that."]}}, {"transition": "(+1/0)", "from_the_vacuum_eV": {"HSE06": -6.38, "screened hybrid": -6.38, "r²SCAN+rVV10": -6.39, "rev-vdW-DF2": -6.33, "r²SCAN+rVV10 with spin–orbit coupling": -6.37}, "above_the_valence_band_eV": {"HSE06": -0.06, "screened hybrid": 0.42, "r²SCAN+rVV10": -0.3, "rev-vdW-DF2": -0.31, "r²SCAN+rVV10 with spin–orbit coupling": -0.31}, "below_the_conduction_band_eV": {"HSE06": 2.91, "screened hybrid": 3.32, "r²SCAN+rVV10": 2.9, "rev-vdW-DF2": 2.17, "r²SCAN+rVV10 with spin–orbit coupling": 2.88}, "notes_on_the_results": {"caution": ["At the charge +1, r²SCAN+rVV10 has another shape or spin than HSE06, and rev-vdW-DF2 starts from that. At the charge 0, r²SCAN+rVV10 has another shape or spin than HSE06, and rev-vdW-DF2 starts from that."]}}, {"transition": "(0/-1)", "caution": "Some of these results are doubtful; see the notes after them.", "from_the_vacuum_eV": {"HSE06": -4.82, "screened hybrid": -5.08, "r²SCAN+rVV10": -4.82, "rev-vdW-DF2": -4.86, "r²SCAN+rVV10 with spin–orbit coupling": -4.81}, "above_the_valence_band_eV": {"HSE06": 1.49, "screened hybrid": 1.71, "r²SCAN+rVV10": 1.26, "rev-vdW-DF2": 1.16, "r²SCAN+rVV10 with spin–orbit coupling": 1.24}, "below_the_conduction_band_eV": {"HSE06": 1.36, "screened hybrid": 2.03, "r²SCAN+rVV10": 1.33, "rev-vdW-DF2": 0.71, "r²SCAN+rVV10 with spin–orbit coupling": 1.33}, "notes_on_the_results": {"caution": ["At the charge 0, r²SCAN+rVV10 has another shape or spin than HSE06, and rev-vdW-DF2 starts from that."]}}, {"transition": "(-1/-2)", "from_the_vacuum_eV": {"HSE06": -3.82, "screened hybrid": -3.79, "r²SCAN+rVV10": -3.74, "rev-vdW-DF2": -3.91, "r²SCAN+rVV10 with spin–orbit coupling": -3.74}, "above_the_valence_band_eV": {"HSE06": 2.49, "screened hybrid": 3.01, "r²SCAN+rVV10": 2.34, "rev-vdW-DF2": 2.1, "r²SCAN+rVV10 with spin–orbit coupling": 2.32}, "below_the_conduction_band_eV": {"HSE06": 0.36, "screened hybrid": 0.73, "r²SCAN+rVV10": 0.25, "rev-vdW-DF2": -0.24, "r²SCAN+rVV10 with spin–orbit coupling": 0.25}}], "agreement_of_the_methods": "HSE06, r²SCAN+rVV10 and rev-vdW-DF2 agree on the sign of the formation energy from the elements, and span 0.19 eV, or 10% of the largest. HSE06, screened hybrid, r²SCAN+rVV10 and rev-vdW-DF2 disagree on its charge at mid-gap, though a level lies close to there. From the vacuum, the 4 functionals' (+2/+1) levels span 0.15 eV, or 5% of HSE06's gap. From the vacuum, the 4 functionals' (+1/0) levels span 0.06 eV, or 2% of HSE06's gap. From the vacuum, the 4 functionals' (0/-1) levels span 0.26 eV, or 9% of HSE06's gap. From the vacuum, the 4 functionals' (-1/-2) levels span 0.17 eV, or 6% of HSE06's gap.", "states": [{"charge": 2, "method": "HSE06", "net_spin_μB": 0, "structure": "One Se lies 1.65 Å inwards and 0.59 Å sideways from a site of Se, with 3 Ga at 2.35, 2.50 and 2.81 Å and 1 Cu at 2.77 Å. One Cu lies 0.70 Å inwards and 0.63 Å sideways from a site of Ga, with 4 Se at 2.42, 2.44, 2.52 and 2.77 Å and 1 Ga at 2.47 Å. Those two sites are 2.47 Å apart. Of the host's atoms, these have drawn apart: Ga–Ga from 2.46 to 3.58 Å. The sheet bends by 0.5 Å across the cell.", "Bader_charges_e": ["Se -0.79", "Cu +0.32"], "one_electron_levels_in_the_gap_eV": {"HSE06": ["1.84: empty, 50% on Se, 36% on Ga, 13% on Cu", "2.36: empty, 65% on Ga, 35% on Se", "2.40: empty, 53% on Ga, 45% on Se", "2.64: empty, 51% on Se, 49% on Ga", "2.77: empty, 56% on Ga, 43% on Se", "2.85: empty, 52% on Ga, 48% on Se"], "r²SCAN+rVV10 with spin–orbit coupling": ["0.04 (×2): empty", "0.88 (×2): empty"]}, "charge_correction_eV": 2.94, "nearest_atoms": ["Se -0.95 -0.29 0.68", "Cu 1.48 1.00 0.48", "Se 2.91 -0.56 1.65", "Ga -2.65 0.58 2.06", "Se 1.39 2.53 2.38", "Ga 1.54 0.03 -1.80", "Ga -2.14 0.19 -1.46", "Se 1.37 2.41 -1.61", "Ga -0.57 -3.07 0.74", "Ga 3.30 3.74 1.44", "Ga -0.49 3.77 1.58", "Se -0.43 -0.88 -2.85", "Se 1.31 -3.83 2.08", "Se -2.31 -3.91 2.22", "Ga 5.08 0.41 1.06", "Ga 3.49 3.74 -1.00", "Ga -0.67 3.73 -0.85", "Ga -0.48 -3.12 -1.71", "Ga 3.21 -2.84 0.84"], "next_states_found": [{"higher_by_eV": {"HSE06": 0.47}, "net_spin_μB": 0, "structure": "One Se lies 1.29 Å inwards and 0.64 Å sideways from a site of Se, with 1 Cu at 2.38 Å and 3 Ga at 2.57 and 2.60 (×2) Å. One Cu lies 1.00 Å outwards and 0.47 Å sideways from a site of Ga, with 3 Se at 2.29 (×2) and 2.38 Å. From it, that site's other neighbours are 1 Ga at 3.65 Å. Those two sites are 2.46 Å apart. The sheet bends by 0.3 Å across the cell."}, {"higher_by_eV": {"HSE06": 0.61}, "net_spin_μB": 0, "structure": "One Cu lies 0.23 Å outwards from a site of Ga, with 3 Se at 2.34 Å and 1 Ga at 2.53 Å."}]}, {"charge": 1, "method": "HSE06", "net_spin_μB": 1, "structure": "One Se lies 1.29 Å inwards and 0.66 Å sideways from a site of Se, with 1 Cu at 2.37 Å and 3 Ga at 2.55 and 2.65 (×2) Å. One Cu lies 0.99 Å outwards and 0.48 Å sideways from a site of Ga, with 3 Se at 2.29 (×2) and 2.37 Å. From it, that site's other neighbours are 1 Ga at 3.64 Å. Those two sites are 2.46 Å apart. The sheet bends by 0.3 Å across the cell.", "largest_moments_μB": ["Cu 0.33", "Se 0.15", "Se 0.11", "Se 0.11"], "Bader_charges_e": ["Se -0.74", "Cu +0.50"], "one_electron_levels_in_the_gap_eV": {"HSE06": ["2.56: up, empty, 50% on Se, 48% on Ga", "0.45: down, empty, 51% on Se, 32% on Cu, 18% on Ga", "2.59: down, empty, 50% on Se, 48% on Ga"], "r²SCAN+rVV10 with spin–orbit coupling": ["0.04: empty", "0.90 (×2): empty"]}, "charge_correction_eV": 0.74, "nearest_atoms": ["Se 0.00 0.45 1.03", "Cu 0.00 -1.55 2.29", "Se 2.16 -2.24 2.65", "Se -2.16 -2.24 2.65", "Ga 0.00 -0.71 -1.25", "Ga -2.03 2.15 0.88", "Ga 2.03 2.15 0.88", "Ga -1.92 -4.37 1.45", "Ga 1.92 -4.37 1.45", "Se -1.83 4.22 2.19", "Se 1.83 4.22 2.19", "Se 3.74 1.15 2.30", "Se -3.74 1.15 2.30", "Ga -1.96 2.29 -1.57", "Ga 1.96 2.29 -1.57", "Se 0.00 1.24 -2.68"], "next_states_found": [{"higher_by_eV": {"HSE06": 0.26}, "net_spin_μB": 1, "structure": "One Cu lies 0.22 Å outwards from a site of Ga, with 3 Se at 2.33 (×2) and 2.36 Å and 1 Ga at 2.55 Å."}, {"higher_by_eV": {"HSE06": 0.54}, "net_spin_μB": 1, "structure": "One Se lies 1.57 Å inwards and 0.59 Å sideways from a site of Se, with 3 Ga at 2.34, 2.56 and 2.76 Å and 1 Cu at 2.52 Å. One Cu lies 0.11 Å inwards and 0.16 Å sideways from a site of Ga, with 3 Se at 2.39, 2.42 and 2.52 Å and 1 Ga at 2.44 Å. Those two sites are 2.47 Å apart. Of the host's atoms, these have drawn apart: Ga–Ga from 2.46 to 3.63 Å. The sheet bends by 0.3 Å across the cell."}]}, {"charge": 0, "method": "HSE06", "net_spin_μB": 0, "structure": "One Se lies 1.21 Å inwards and 0.52 Å sideways from a site of Se, with 1 Cu at 2.39 Å and 3 Ga at 2.56 Å. One Cu lies 0.94 Å outwards and 0.43 Å sideways from a site of Ga, with 3 Se at 2.31 (×2) and 2.39 Å. From it, that site's other neighbours are 1 Ga at 3.52 Å. Those two sites are 2.46 Å apart. The sheet bends by 0.3 Å across the cell.", "Bader_charges_e": ["Se -0.80", "Cu +0.34"], "one_electron_levels_in_the_gap_eV": {"HSE06": ["0.13: filled, 55% on Se, 24% on Ga, 21% on Cu", "2.75: empty, 52% on Se, 47% on Ga"], "r²SCAN+rVV10 with spin–orbit coupling": ["0.97 (×2): empty"]}, "nearest_atoms": ["Se 0.00 0.52 1.14", "Cu 0.00 -1.57 2.30", "Se 2.14 -2.33 2.73", "Se -2.14 -2.33 2.73", "Ga 0.00 -0.70 -1.11", "Ga -2.00 2.10 0.88", "Ga 2.00 2.10 0.88", "Ga -1.92 -4.41 1.52", "Ga 1.92 -4.41 1.52", "Se -1.82 4.18 2.19", "Se 1.82 4.18 2.19", "Se 3.71 1.10 2.32", "Se -3.71 1.10 2.32", "Ga -1.98 2.25 -1.55", "Ga 1.98 2.25 -1.55", "Ga -3.79 -1.18 1.37", "Ga 3.79 -1.18 1.37", "Se 1.79 -2.10 -1.99", "Se -1.79 -2.10 -1.99", "Se 0.00 1.19 -2.62"], "next_states_found": [{"higher_by_eV": {"HSE06": 0.07}, "net_spin_μB": 0, "structure": "One Cu lies 0.23 Å outwards from a site of Ga, with 3 Se at 2.35 Å and 1 Ga at 2.57 Å."}]}, {"charge": -1, "method": "HSE06", "net_spin_μB": 1, "structure": "One Cu lies 0.19 Å outwards from a site of Ga, with 3 Se at 2.41 Å and 1 Ga at 2.45 Å.", "largest_moments_μB": ["Ga 0.24", "Cu 0.23", "Se 0.09", "Se 0.09", "Se 0.09", "Se 0.06", "Se 0.06"], "Bader_charges_e": ["Cu +0.26"], "one_electron_levels_in_the_gap_eV": {"HSE06": ["0.09 (×2): up, filled, 64% on Se, 36% on Ga", "0.76: up, filled, 55% on Se, 30% on Ga, 15% on Cu", "0.01 (×2): down, filled, 63% on Se, 28% on Ga, 9% on Cu", "0.12 (×2): down, filled, 64% on Se, 33% on Ga", "1.80: down, empty, 46% on Se, 31% on Ga, 23% on Cu"], "r²SCAN+rVV10 with spin–orbit coupling": ["0.08 (×4): filled", "0.19 (×2): filled", "0.29 (×2): filled", "0.82: filled", "1.34: empty"]}, "charge_correction_eV": 0.73, "nearest_atoms": ["Cu 0.00 0.00 1.49", "Ga 0.00 0.00 -0.96", "Se 0.00 2.23 2.39", "Se 1.93 -1.12 2.39", "Se -1.93 -1.12 2.39", "Ga -1.86 3.27 1.28", "Ga 1.90 -3.25 1.28", "Ga 3.77 -0.02 1.28", "Ga 1.86 3.27 1.28", "Ga -1.90 -3.25 1.28", "Ga -3.76 -0.02 1.28"]}, {"charge": -2, "method": "HSE06", "net_spin_μB": 0, "structure": "One Cu lies 0.17 Å outwards from a site of Ga, with 1 Ga at 2.37 Å and 3 Se at 2.47 Å.", "Bader_charges_e": ["Cu +0.21"], "one_electron_levels_in_the_gap_eV": {"HSE06": ["0.04: filled, 62% on Se, 36% on Ga", "0.18 (×2): filled, 62% on Se, 36% on Ga", "0.39 (×2): filled, 56% on Se, 34% on Cu, 11% on Ga", "1.08: filled, 50% on Se, 28% on Ga, 22% on Cu"], "r²SCAN+rVV10 with spin–orbit coupling": ["0.04 (×2): filled", "0.08 (×4): filled", "0.19 (×4): filled", "0.77 (×4): filled", "1.21 (×2): filled"]}, "charge_correction_eV": 2.95, "nearest_atoms": ["Cu 0.00 0.00 1.45", "Ga 0.00 0.00 -0.92", "Se 0.00 2.22 2.52", "Se 1.93 -1.11 2.52", "Se -1.93 -1.11 2.52", "Ga -1.79 3.21 1.27", "Ga 1.79 3.21 1.27", "Ga -1.89 -3.16 1.27", "Ga -3.68 -0.06 1.27", "Ga 1.89 -3.16 1.27", "Ga 3.68 -0.06 1.27"]}], "lowest_neutral_shapes_of_the_search": [{"method": "r²SCAN+rVV10, roughly, in the small cell", "above_the_lowest_eV": 0.0, "net_spin_μB": 0, "structure": "One Cu lies 0.20 Å outwards from a site of Ga, with 3 Se at 2.33 Å and 1 Ga at 2.43 Å."}, {"method": "r²SCAN+rVV10, roughly, in the small cell", "above_the_lowest_eV": 0.29, "net_spin_μB": 0, "structure": "One Se lies 1.16 Å inwards and 0.50 Å sideways from a site of Se, with 1 Cu at 2.34 Å and 3 Ga at 2.54 (×2) and 2.56 Å. One Cu lies 0.80 Å outwards and 0.50 Å sideways from a site of Ga, with 3 Se at 2.28 (×2) and 2.34 Å. From it, that site's other neighbours are 1 Ga at 3.29 Å. Those two sites are 2.45 Å apart. The sheet bends by 0.2 Å across the cell."}], "run_times": ["r²SCAN+rVV10 single point in our DFT code (48 atoms): 17 s on 4 vCPUs (AMD EPYC).", "r²SCAN+rVV10 rough relaxations of the search, up to eight in turn, in our DFT code, 16 runs (48 atoms): 42 to 1,291 s each on 4 vCPUs (AMD EPYC, AMD EPYC 9755).", "relaxations with a learned potential, and not DFT (48 atoms): 7 s on one shared H100.", "r²SCAN+rVV10 single point in our DFT code, 7 runs (144 atoms): 64 to 310 s each on 16 vCPUs (AMD EPYC, AMD EPYC 9755).", "r²SCAN+rVV10 relaxation in our DFT code, 10 runs (144 atoms): 256 to 815 s each on 16 vCPUs (AMD EPYC 9755, Intel Xeon 6975P-C, Intel Xeon Platinum 8488C).", "HSE06 single point in our DFT code (144 atoms): 14 s on one H200.", "HSE06 relaxation in our DFT code, 13 runs (144 atoms): 15 to 34 s each on one H100.", "HSE06 search for a lower electronic state in our DFT code, 6 runs (144 atoms): 52 to 63 s each on one H100.", "r²SCAN+rVV10 search for a lower electronic state in our DFT code, 7 runs (144 atoms): 556 to 1,865 s each on 16 vCPUs (AMD EPYC 9755, Intel Xeon 6975P-C).", "screened hybrid single point in our DFT code (144 atoms): 48 s on one H200.", "screened hybrid single point with a search for a lower electronic state in our DFT code, 5 runs (144 atoms): 70 to 173 s each on one H100.", "rev-vdW-DF2 single point in our DFT code (144 atoms): 47 s on 16 vCPUs (AMD EPYC).", "rev-vdW-DF2 relaxation with a search for a lower electronic state in our DFT code, 5 runs (144 atoms): 174 to 458 s each on 16 vCPUs (AMD EPYC 9755, Intel Xeon 6975P-C).", "r²SCAN+rVV10 spin–orbit single point in our DFT code (144 atoms): 16 s on one H200.", "r²SCAN+rVV10 spin–orbit single point with a search for a lower electronic state in our DFT code, 5 runs (144 atoms): 30 to 55 s each on one H100."]}